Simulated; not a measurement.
{"what": "The passage of one H₂ molecule from the gas through monolayer 1H-MoS₂ with O in place of one S of the upper face.", "series": ["Gases through monolayer 1H-MoS₂ with O in place of one S of the upper face (the gas changes)", "H₂ through openings in monolayer 1H-MoS₂ (the opening changes)", "H₂ through sheets with O in place of one chalcogen of the upper face (the sheet changes)"], "method": "Plane-wave PAW DFT in VASP 6.6.1, with Gaussian smearing of 0.01 eV, and a correction of the energy for the cell's dipole. Structures, and every value that names no other method, are from r²SCAN+rVV10 on Γ alone, at its own lattice constant. Structures, paths and vibrations are on quicker settings (450 eV, coarser grids and softer datasets), and the values under energies are single points at 500 eV. At each minimum and top the next lower total moment was tried too. So was the next higher, if the free guest and the empty sheet have that much, if moments were opposed, or if the gap for turning a spin was under 1.2 eV. Where a low-lying state had two or more unpaired electrons on separate atoms, one start with those opposed was tried as well. The values of HSE06+D3(BJ), rev-vdW-DF2, RPBE+D3(0) are single points at those structures, from r²SCAN+rVV10's lowest spin state and any of another total within 0.4 eV, and not their own minima or saddles. D3 is added by the library dftd3, with no three-body term. Each value under energies includes the change that r²SCAN+rVV10 gave on a shifted 2×2 k-mesh. The periodic cell is neutral, with one guest, and the sheet free-standing, with no substrate or field. Spin is collinear, with no spin–orbit coupling. Energies are static, with no zero-point or thermal terms, except where they say so.", "search": "The learned potential PET-MAD-S 1.6 proposed the structures. It relaxed the gas from 36 random places and turns within the sheet, each at a fixed height and within 2.0 Å of the defect's middle, and from ten above it. From 3 of the lowest of those in which the gas and the sheet stayed whole, it pulled the gas out to both sides, which gave no whole way through. For its well, r²SCAN+rVV10 also relaxed the gas from just over that middle, in two turns. Minima were relaxed in r²SCAN+rVV10 with every atom free and the cell fixed. No way was tried on which the gas comes out in pieces or changes atoms with the sheet, and reactions weren't searched for, so a lower route or minimum may exist.", "lab_check": "This kind missed four of its five marks against measurements, in r²SCAN+rVV10, one of them only for want of two rates. The barriers out of bilayer silica's cage for Ar, Kr and Xe are 1% under, 11% over and 22% over those that we infer from release temperatures on Ru (Zhong et al., Adv. Funct. Mater. 29, 1806583), so their rise from Ar to Xe is 57% too steep. Ten wells on graphene are 19% deeper in all than values scaled from graphite's, and neon's twice as deep. Three wells' heights are within 4%. Of twelve measured limits on rates through perfect sheets, ten are met, and for two we have no rate. We found no measured barrier for a known vacancy, boundary or hole, so those are unchecked.", "known_errors": "The search can miss a lower path or minimum. Eight random cases were searched again, harder and from another seed: seven gave the same within 2 meV, and one a top 16% higher. In cells 1.8 times as large, three cases on graphene and h-BN had tops and wells within 7%. The other functionals are at the main one's lattice constant, so part of their spread is strain. In graphene and h-BN, RPBE gains about 0.8 eV for each Å by which the sheet's bonds lengthen in all, which can be most of a low barrier, and rev-vdW-DF2 a third of that. On the chalcogenides that turns the relaxations' noise into up to 0.01 eV, or all of helium's well. ", "definitions": "Energies count from the free, relaxed gas and the empty sheet, unless they say otherwise. The path runs from above the sheet to below it. A height is that of the gas's centre of mass over the sheet's middle plane, as that lies about the opening. A well is a minimum in which the gas is whole, and none of its atoms lies within 1.2 times their covalent radii's sum of one of the sheet's. A minimum that fails that test counts as bonded, but for a noble gas's. The energy that is simply called the well's is that of the lowest before the path's first hump, or where the faces are alike, of any deeper one after its last, whose mirror image would come first. One within the opening is any between the first and last humps, and can lie outside the sheet. The contacts are the shortest, and the tightest for the atoms' covalent radii, and needn't be whole shells. An element's widening is the mean move, away from the gas and within the sheet's plane, of its atom that is nearest to the gas and any up to 0.3 Å further. A tilt is the angle of the molecule's axis from the upward normal.", "empty_sheet": {"cell": "Mo27S53O1", "lattice_constant_A": 3.176, "faces_are_alike": false, "widest_straight_channel_radius_to_the_nuclei_A": 1.78, "cell_moment_muB": 0, "gap_between_the_cells_levels_at_Γ_eV": {"r²SCAN+rVV10": 1.69, "HSE06+D3(BJ)": 2.12}, "about": "It was relaxed from the lowest form that an earlier search, in our DFT code, had found from starts near the plain cut. One whose atoms have hopped to other sites could be lower.", "largest_move_as_the_opening_relaxed_A": 0.17}, "free_gas": {"bonds_A": ["H–H 0.742"], "moment_muB": 0}, "outcome": "There is no barrier to give, as the learned potential found no way on which the gas came through whole and left the sheet's atoms in their places. DFT didn't test that.", "energies": {"well_over_the_free_gas_eV": {"r²SCAN+rVV10": -0.072, "HSE06+D3(BJ)": -0.107, "rev-vdW-DF2": -0.087, "RPBE+D3(0)": -0.096}}, "agreement": {"well_over_the_free_gas": "The 4 functionals span 0.035 eV (49% of r²SCAN+rVV10's value), and agree on the sign."}, "well": {"height_A": 3.89, "from_the_axis_A": 0.06, "tilt_degrees": 5, "own_bonds_A": ["H–H 0.745"], "closest_contacts_A": ["H to O 2.43"], "bader_charge_e": 0.0, "largest_move_of_a_sheet_atom_A": 0.01, "cell_moment_muB": 0, "gap_between_the_cells_levels_at_Γ_eV": {"r²SCAN+rVV10": 1.68, "HSE06+D3(BJ)": 2.12}}, "structures": {"about": "Cartesian positions in Å, from r²SCAN+rVV10, of the guest and then of 24 of the sheet's atoms about its way.", "cell": [[14.29, 8.25, 0.0], [-14.29, 8.25, 0.0], [0.0, 0.0, 17.0]], "empty": ["Mo 3.16 -1.82 -0.02", "Mo 1.52 0.88 -0.07", "S 3.10 0.01 1.53", "S 3.17 0.01 -1.58", "Mo 4.74 0.92 0.00", "Mo -1.52 0.88 -0.07", "O 0.00 0.00 1.02", "S 0.00 0.00 -1.73", "S -1.56 2.68 1.53", "S -1.60 2.74 -1.58", "Mo 0.00 3.65 -0.02", "S 1.56 2.68 1.53", "S 1.60 2.74 -1.58", "Mo 3.17 3.65 0.00", "Mo -1.58 -4.57 0.00", "Mo -3.16 -1.82 -0.02", "S -1.55 -2.69 1.53", "S -1.58 -2.75 -1.58", "Mo 1.58 -4.57 0.00", "Mo 0.00 -1.76 -0.07", "S 1.55 -2.69 1.53", "S 1.58 -2.75 -1.58", "S -3.10 0.01 1.53", "S -3.17 0.01 -1.58"], "well": ["H 0.09 -0.01 4.18", "H 0.02 0.00 3.44", "Mo 3.16 -1.82 -0.02", "Mo 1.52 0.88 -0.08", "S 3.10 0.01 1.53", "S 3.17 0.01 -1.59", "Mo 4.74 0.92 0.00", "Mo -1.52 0.88 -0.08", "O 0.00 0.00 1.01", "S 0.00 0.00 -1.73", "S -1.56 2.68 1.53", "S -1.60 2.74 -1.59", "Mo 0.00 3.65 -0.02", "S 1.56 2.68 1.53", "S 1.60 2.74 -1.58", "Mo 3.17 3.65 0.00", "Mo -1.58 -4.57 0.00", "Mo -3.16 -1.82 -0.02", "S -1.55 -2.69 1.53", "S -1.58 -2.76 -1.59", "Mo 1.58 -4.57 0.00", "Mo 0.00 -1.76 -0.08", "S 1.54 -2.69 1.53", "S 1.58 -2.76 -1.59", "S -3.10 0.01 1.53", "S -3.17 0.01 -1.59"]}, "run_times": ["r²SCAN+rVV10 relaxations of the perfect sheet's unit in VASP, at eight lattice constants (3 atoms): 1,317 s on 8 vCPUs (AMD EPYC).", "r²SCAN+rVV10 relaxation in VASP, with any trials of other spin states, 5 runs (81 to 83 atoms): 361 to 3,463 s each on 32 vCPUs (AMD EPYC, Intel Xeon).", "r²SCAN+rVV10 relaxation in VASP, with any trials of other spin states (2 atoms): 126 s on 8 vCPUs (AMD EPYC).", "a search for resting places and paths, by the learned potential PET-MAD-S 1.6 (83 atoms): 854 s on 8 vCPUs (AMD EPYC).", "single points in VASP, with any trials of other spin states, by r²SCAN+rVV10, rev-vdW-DF2, RPBE+D3(0), 2 runs (81 to 83 atoms): 2,728 to 3,413 s each on 16 vCPUs (AMD EPYC).", "single points in VASP, with any trials of other spin states, by r²SCAN+rVV10, HSE06+D3(BJ), 2 runs (81 to 83 atoms): 3,277 to 3,282 s each on 32 vCPUs (AMD EPYC).", "the guest's vibrations by finite differences, in r²SCAN+rVV10, in VASP (2 atoms): 444 s on 8 vCPUs (Intel Xeon).", "single points in VASP, with any trials of other spin states, by r²SCAN+rVV10, rev-vdW-DF2, RPBE+D3(0) (2 atoms): 222 s on 8 vCPUs (AMD EPYC).", "single points in VASP, with any trials of other spin states, by r²SCAN+rVV10, HSE06+D3(BJ) (2 atoms): 171 s on 8 vCPUs (AMD EPYC).", "single points in VASP, with any trials of other spin states, by r²SCAN+rVV10 (2 atoms): 59 s on 8 vCPUs (Intel Xeon)."]}